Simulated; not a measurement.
{"title": "CCl₄ breaking its C–Cl bond, on bare RuAl(110)", "sort": "an etchant's dissociation", "process": "chemical etching, by neutral molecules or atoms in a vacuum, with no ions, light or solvent", "equation": "the surface + CCl₄(g) → CCl₃ (on 1 Ru) + Cl (on 1 Ru), where the CCl₃ is held only through its Cl, with no bond from its C to the surface", "notation": "A star marks an atom that is bound to the rest of the solid, a dot a dangling bond, and (g) one molecule or atom in the gas.", "surface": "bare RuAl(110).", "molecules": ["CCl₄, carbon tetrachloride"], "series": [{"series": "A molecule breaks one of its bonds on a bare surface (the surface: bare RuAl(110))", "what_changes": "the etchant", "here": "CCl₄"}, {"series": "A molecule breaks one of its bonds on a bare surface (the etchant: CCl₄)", "what_changes": "the surface and its site", "here": "bare RuAl(110)"}], "method": {"slab": "The slab was cut from the bulk crystal, with 4 atomic layers. The lowest 2 are held at the bulk's places. For this record DFT relaxed all but the 32 held atoms of the slab's 64 (Al₃₂Ru₃₂), in a periodic cell of 11.91 by 10.31 Å at 125° (1.00 nm²) that is 25 Å high.", "dft": "Plane-wave PAW DFT, with a cutoff of 510 eV (around which the plane waves fade out), a 3×3 mesh of k-points centred on Γ, Gaussian smearing of 0.2 eV and a dipole correction. Each gas is one molecule in a box, at the same cutoff. Structures were converged on r²SCAN+rVV10's own forces, to 0.03 eV/Å unless a doubt says otherwise, by our optimiser, in which a learned potential only chooses the next point. Each energy is then a single point with a search for lower electronic states, magnetic ones included. The values in rev-vdW-DF2 and RPBE are such single points on r²SCAN+rVV10's structures, and not those methods' own minima or saddles. RPBE has no dispersion term, so can put a state that dispersion binds, as it does a large adsorbed molecule, far too high.", "search": "Paths were searched with the potential PET-MAD (PET-MAD-S 1.6, learned from r²SCAN without spin), with D3(BJ) added. From 6 choices of reacting atoms it relaxed 105 poses with the bonds half made, tried to climb from 18 of them to saddles, and drove the bonds from 10 other starts, and found 15 paths, repeats included. The choices were of these sorts: with only Cl drawn to Ru; with only Cl drawn to Al; with Cl drawn to Ru and C to Ru; with Cl drawn to Ru and C to Al; with Cl drawn to Al and C to Ru; with Cl drawn to Al and C to Al. 5 of the lowest paths were then tried in DFT. The record gives one that runs downhill from the gas if there is one, and otherwise the lowest, preferring those without side reactions. Each saddle has a negative curvature in DFT, and was followed down on both sides. A lower path, or another reaction altogether, may exist. Any barrier between the gas and the path's start wasn't searched for in DFT. Beside those counts, a second search from 37 new starts, with another learned potential, offered DFT no further path. The lowest product was sought from poses of the whole gas, and then by 608 relaxations in another learned potential, with the fragments set down at random sites or as in like cases' products. DFT relaxed 7 of the forms that those searches gave. The times that are listed leave out those searches' runs on the potentials.", "zero_point_terms": "They are harmonic, from the vibrations of 6 atoms at and around the reacting bonds, with all the others held.", "warnings": "The optimiser's points go through the program's interface for dynamics, which can warn of a trajectory's energy whenever the search jumps to an unrelated structure. A real change of electronic state at a given structure shows against its single point, and is then listed as a doubt."}, "known_errors": ["This sort of step hasn't been checked against measurements. Where 17 saddles from the same search were set against experiments, mostly for small molecules on silicon and metals, r²SCAN+rVV10's energy from the gas was off by 0.38 eV on average (70% of their mean size), and too low in 16. In a related check of 14 measured bonds of H, O, Cl and I atoms to metals, r²SCAN+rVV10 overbound by a mean 12% (28% in the four with a halogen), where RPBE erred by 5%.", "In a random 44 steps with a whole barrier, a harder search from another seed moved that by a mean 0.04 eV (3%), and lowered no highest saddle by over 0.05 eV, but in two it found only a barrier 0.3 or 0.5 eV (5 or 48%) higher. Of eight with a partial or stray path, it lowered one by 1.05 eV (75% of those barriers' mean). Of 11 with no barrier, it gave a saddle in one. ", "Energies are electronic ones, extrapolated to no smearing, with no zero-point, thermal or entropy terms and no spin–orbit coupling. They hold for this slab and coverage, and the slab's size wasn't varied for this case."], "doubts": ["Some of these results are doubtful; see the notes after them."], "reacting_bonds": {"mechanism_searched": "One C–Cl bond parts. The halves were drawn towards open atoms of the surface, but are free to end anywhere, or to part further.", "site_and_mechanism": "with only Cl drawn to Al", "bonds_to_break": ["Cl66–C65"], "pairs_that_the_search_drew_together": ["Al57–Cl66"]}, "outcome": "One saddle was found on the path. The path's end is barely a minimum, and would hardly last. The lowest product found with no other bond of the gas parted is CCl₃ (on 2 Ru) + Cl (on 1 Al and 2 Ru). At another site the product's fragments didn't hold, but parted further as DFT relaxed them, for a reaction energy of -4.83 eV in r²SCAN+rVV10.", "values": [{"quantity": "barrier", "definition": "The energy of the saddle less that of the path's start.", "eV": {"r²SCAN+rVV10": 0.16, "rev-vdW-DF2": 0.15, "RPBE": 0.09}, "agreement": "The slab's 2 methods with dispersion span 0.01 eV, or 6% of r²SCAN+rVV10's value.", "zero_point_term_to_add_eV": {"r²SCAN+rVV10": -0.02}}, {"quantity": "saddle's energy from the gas", "definition": "The energy of the saddle less that of the reactants apart. It's negative where the saddle lies below the gas's level.", "eV": {"r²SCAN+rVV10": -1.28, "rev-vdW-DF2": -1.12, "RPBE": -0.1}, "agreement": "The slab's 2 methods with dispersion agree on the sign, and span 0.16 eV, or 12% of r²SCAN+rVV10's value. RPBE, without dispersion, has the same sign as r²SCAN+rVV10.", "zero_point_term_to_add_eV": {"r²SCAN+rVV10": -0.02}}, {"quantity": "reverse barrier", "definition": "The energy of the saddle less that of the path's end.", "eV": {"r²SCAN+rVV10": 0.03, "rev-vdW-DF2": -0.1, "RPBE": -0.02}, "agreement": "The slab's 2 methods with dispersion lie on both sides of zero, and span 0.13 eV.", "zero_point_term_to_add_eV": {"r²SCAN+rVV10": 0.0}}, {"quantity": "largest rise", "definition": "Each method's own largest rise from one state to a later one, between the reactants and the products, among the states that it calculated. In r²SCAN+rVV10 it's from the path's start to the saddle.", "eV": {"r²SCAN+rVV10": 0.16, "rev-vdW-DF2": 0.25, "RPBE": 0.1}, "agreement": "The slab's 2 methods with dispersion span 0.09 eV, or 56% of r²SCAN+rVV10's value.", "zero_point_term_to_add_eV": {"r²SCAN+rVV10": -0.02}}, {"quantity": "adsorption energy", "definition": "The energy of the path's start less that of the reactants apart. It's negative where the gas binds, before it reacts. Only places near the reacting sites were searched.", "eV": {"r²SCAN+rVV10": -1.44, "rev-vdW-DF2": -1.26, "RPBE": -0.19}, "agreement": "The slab's 2 methods with dispersion agree on the sign, and span 0.18 eV, or 12% of r²SCAN+rVV10's value. RPBE, without dispersion, has the same sign as r²SCAN+rVV10.", "zero_point_term_to_add_eV": {"r²SCAN+rVV10": 0.0}}, {"quantity": "reaction energy", "definition": "The energy of the path's end less that of the reactants apart. It's negative where the step releases energy. The product is the minimum in which this path ends, and may not be the lowest.", "eV": {"r²SCAN+rVV10": -1.3, "rev-vdW-DF2": -1.01, "RPBE": -0.08}, "agreement": "The slab's 2 methods with dispersion agree on the sign, and span 0.29 eV, or 22% of r²SCAN+rVV10's value. RPBE, without dispersion, has the same sign as r²SCAN+rVV10.", "zero_point_term_to_add_eV": {"r²SCAN+rVV10": -0.02}}, {"quantity": "reaction energy to the lowest product found", "definition": "The energy of the same bond's splitting, to the lowest product of a separate search over sites and conformers, which a learned potential proposed and DFT relaxed. No path to that product was calculated. This case's series take this value. In it C65 is bonded to Cl67, Cl69, Cl68 and Ru51; Cl66 is bonded to Al58, Ru52 and Ru50.", "eV": {"r²SCAN+rVV10": -3.5, "rev-vdW-DF2": -3.11, "RPBE": -1.66}, "agreement": "The slab's 2 methods with dispersion agree on the sign, and span 0.39 eV, or 11% of r²SCAN+rVV10's value. RPBE, without dispersion, has the same sign as r²SCAN+rVV10."}], "rate_constants": {"about": "log₁₀ of rates in s⁻¹ over one saddle at one site, by harmonic transition-state theory. Each takes its method's energies, and r²SCAN+rVV10's quantum vibrations of the atoms that the zero-point terms cover, with those under 50 cm⁻¹ raised to that. The spread is that of the methods with dispersion. It isn't the whole error, since tunnelling, other paths, anharmonic motion and the other atoms' entropy are left out. None is given where a barrier is too low for the theory, or from a molecule that the method binds by under 3kT. They haven't been checked against measurements, and aren't rates of growth or etching.", "tables": [{"of": "From the path's start over the saddle. The molecule can desorb instead, so this doesn't rank gases by how readily they react.", "rates": [{"celsius": 25, "log10_per_second": {"r²SCAN+rVV10": 10.6, "rev-vdW-DF2": 10.8, "RPBE": 11.9}, "spread_in_decades": 0.2}, {"celsius": 250, "log10_per_second": {"r²SCAN+rVV10": 11.8, "rev-vdW-DF2": 11.9, "RPBE": null}, "spread_in_decades": 0.1}]}]}, "notes": ["In the potential, 3 of the 15 paths that were found reached the product with no saddle.", "rev-vdW-DF2's values are less sure, since the program warned of the path's end (unconfirmed state).", "In rev-vdW-DF2 the atoms' moments differ much from r²SCAN+rVV10's in the surface before the step, the path's start, the saddle and the path's end.", "RPBE's values are less sure, since the program warned of the path's end (unconfirmed state).", "In RPBE the atoms' moments differ much from r²SCAN+rVV10's in the surface before the step, the path's start, the saddle and the path's end."], "states": {"about": "All of these are r²SCAN+rVV10's, unless a key names another method. An atom's number is its place in the cell, and a bonded neighbour is any atom within about 1.3 times the sum of the covalent radii, which at a saddle can be a mere contact. Energies count from the surface before the step, with any arriving gas far away. An imaginary wavenumber is from DFT's curvature along a direction that the optimiser's model gave, so its size is a lower limit. Atoms' moments are Hirshfeld's. Where a molecule has no bound empty level, its LUMO is a state of its box. The dipole is the whole cell's, and is positive where its positive end is on top.", "in_order": [{"state": "the surface before the step", "is": "a minimum", "bonded_neighbours_Å": {"Al57": "Ru38 2.57, Ru36 2.57, Ru54 2.58, Ru52 2.58, Ru51 2.58, Ru49 2.58, Al44 2.96, Al41 2.97, Al59 2.98, Al63 2.98"}, "bader_charges_e": {"Al57": 1.72}, "moments_muB": {"cell": 0.06, "Al57": 0.01}, "work_function_eV": 4.83, "cell's_moment_by_method_muB": {"r²SCAN+rVV10": 0.1, "rev-vdW-DF2": 0.0, "RPBE": 0.0}, "dipole_e_Å": 0.0}, {"state": "the arriving gas", "is": "a molecule of CCl₄", "lengths_Å": {"Cl66–C65": 1.77}, "bonded_neighbours_Å": {"C65": "Cl67 1.77, Cl68 1.77, Cl66 1.77, Cl69 1.77", "Cl66": "C65 1.77"}, "bader_charges_e": {"C65": 0.54, "Cl66": -0.13}, "homo_lumo_gap_eV": {"r²SCAN+rVV10": 5.31}}, {"state": "the path's start", "is": "a minimum", "energy_eV": -1.44, "lengths_Å": {"Cl66–C65": 1.87, "Al57–Cl66": 3.65}, "bonded_neighbours_Å": {"Al57": "Ru36 2.55, Ru38 2.56, Ru49 2.57, Ru54 2.57, Ru51 2.58, Ru52 2.59, Al44 2.94, Al41 2.96, Al63 2.97, Al59 2.99", "C65": "Cl67 1.74, Cl69 1.75, Cl68 1.87, Cl66 1.87", "Cl66": "C65 1.87, Ru54 2.37"}, "bader_charges_e": {"Al57": 1.75, "C65": 0.43, "Cl66": -0.21, "sum over the atoms from the gas": -0.26}, "moments_muB": {"cell": 0.19, "Al57": 0.01, "C65": 0.01, "Cl66": 0.0}, "work_function_eV": 4.33, "dipole_e_Å": 0.28, "other_bonds_since_the_reactants": "Ru54–Cl66 and Ru56–Cl68 formed"}, {"state": "the saddle", "is": "a saddle", "energy_eV": -1.28, "lengths_Å": {"Cl66–C65": 2.47, "Al57–Cl66": 3.58}, "imaginary_wavenumber_per_cm": 115, "bonded_neighbours_Å": {"Al57": "Ru36 2.55, Ru38 2.55, Ru49 2.56, Ru51 2.57, Ru54 2.58, Ru52 2.60, Al41 2.93, Al63 2.96, Al44 2.97, Al59 2.98", "C65": "Cl67 1.71, Cl69 1.72, Cl68 1.77", "Cl66": "Ru54 2.30"}, "bader_charges_e": {"Al57": 1.78, "C65": 0.4, "Cl66": -0.44, "sum over the atoms from the gas": -0.5}, "moments_muB": {"cell": 0.56, "Al57": 0.01, "C65": 0.35, "Cl66": 0.0}, "work_function_eV": 4.66, "dipole_e_Å": 0.1, "other_bonds_since_the_reactants": "Ru54–Cl66 and Ru56–Cl68 formed"}, {"state": "the path's end", "is": "a minimum", "energy_eV": -1.3, "lengths_Å": {"Cl66–C65": 2.93, "Al57–Cl66": 3.53}, "bonded_neighbours_Å": {"Al57": "Ru38 2.55, Ru36 2.55, Ru49 2.55, Ru51 2.56, Ru54 2.58, Ru52 2.61, Al41 2.92, Al63 2.96, Al59 2.97, Al44 2.99", "C65": "Cl67 1.70, Cl69 1.71, Cl68 1.76", "Cl66": "Ru54 2.32"}, "bader_charges_e": {"Al57": 1.79, "C65": 0.39, "Cl66": -0.52, "sum over the atoms from the gas": -0.58}, "moments_muB": {"cell": 0.74, "Al57": 0.01, "C65": 0.52, "Cl66": -0.05}, "work_function_eV": 4.74, "dipole_e_Å": 0.05, "other_bonds_since_the_reactants": "Ru54–Cl66 and Ru56–Cl68 formed"}]}, "structures": {"about": "Positions in Å of the reacting groups and the atoms that hold them, with the vacuum along +z. The minima and saddles are r²SCAN+rVV10's. The slab is periodic in its plane, so two bonded atoms may be printed a cell apart.", "the path's start": "Ru54 5.92 8.42 12.42; Ru56 8.96 8.42 12.42; Al57 4.45 6.31 12.27; C65 7.44 7.86 15.67; Cl66 5.92 8.50 14.79; Cl67 7.44 8.47 17.30; Cl68 8.96 8.51 14.79; Cl69 7.45 6.11 15.61", "the saddle": "Ru54 5.89 8.42 12.46; Ru56 8.95 8.42 12.40; Al57 4.46 6.28 12.26; C65 7.89 7.68 15.80; Cl66 5.79 8.47 14.76; Cl67 7.84 8.24 17.41; Cl68 9.14 8.47 14.83; Cl69 7.81 5.98 15.58", "the path's end": "Ru54 5.87 8.42 12.45; Ru56 8.95 8.42 12.40; Al57 4.46 6.26 12.26; C65 8.09 7.57 15.85; Cl66 5.55 8.52 14.74; Cl67 8.04 8.09 17.47; Cl68 9.23 8.44 14.83; Cl69 7.93 5.89 15.55"}, "notes_on_the_results": {"doubts": ["In r²SCAN+rVV10 this slab is slightly lower with weak magnetic moments, which may be an artefact of the functional.", "The program warned of the electronic state or energy of the path's end (unconfirmed state)."]}, "run_times": ["search for the step's paths with the learned potential PET-MAD and D3(BJ) (69 atoms): 1,033 s on 16 vCPUs (AMD EPYC).", "starts for a second search with the learned potential PET-MAD and D3(BJ) (69 atoms): 207 s on 8 vCPUs (AMD EPYC).", "searches for saddles and their ends with a learned potential, and not DFT (69 atoms): 17 s on one shared H100.", "r²SCAN+rVV10 relaxation, with the learned potential PET-MAD choosing the steps, 11 runs (64 to 69 atoms): 105 to 4,287 s each on 16 vCPUs (AMD EPYC, AMD EPYC 9755, Intel Xeon, Intel Xeon 6975P-C).", "r²SCAN+rVV10 single point, with a search for lower electronic states, 14 runs (64 to 69 atoms): 850 to 2,865 s each on 16 vCPUs (AMD EPYC, AMD EPYC 9755, Intel Xeon, Intel Xeon 6975P-C).", "r²SCAN+rVV10 relaxation of a molecule in the DFT code, with the learned potential PET-MAD choosing the steps (5 atoms): 13 s on 8 vCPUs (AMD EPYC).", "r²SCAN+rVV10 single point of a molecule in the DFT code, with a search for lower electronic states (5 atoms): 16 s on 8 vCPUs (AMD EPYC).", "r²SCAN+rVV10 search for saddles and their ends in the DFT code, with the learned potential PET-MAD choosing the steps (69 atoms): 16,252 s on 16 vCPUs (Intel Xeon).", "rev-vdW-DF2 single point, with a search for lower electronic states, 2 runs (64 to 69 atoms): 335 to 454 s each on 16 vCPUs (AMD EPYC 9755, Intel Xeon).", "RPBE single point, with a search for lower electronic states, 2 runs (64 to 69 atoms): 142 to 364 s each on 16 vCPUs (AMD EPYC, AMD EPYC 9755).", "rev-vdW-DF2 single point of a molecule in the DFT code, with a search for lower electronic states (5 atoms): 15 s on 8 vCPUs (AMD EPYC).", "RPBE single point of a molecule in the DFT code, with a search for lower electronic states (5 atoms): 16 s on 8 vCPUs (Intel Xeon).", "rev-vdW-DF2 single points on 3 structures in the DFT code, with a search for lower electronic states (69 atoms): 2,222 s on 16 vCPUs (Intel Xeon).", "RPBE single points on 3 structures in the DFT code, with a search for lower electronic states (69 atoms): 1,490 s on 16 vCPUs (AMD EPYC).", "r²SCAN+rVV10 force constants by finite differences in the DFT code, 4 runs (64 to 69 atoms): 111 to 4,815 s each on 16 vCPUs (AMD EPYC, Intel Xeon).", "r²SCAN+rVV10 force constants by finite differences in the DFT code (5 atoms): 65 s on 8 vCPUs (AMD EPYC)."]}